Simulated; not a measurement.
{"formula": "Fe2B2O5", "space_group": "P-1", "property": "Bader charges", "method": {"name": "r²SCAN+U (U = 2.5 eV on Fe), with Bader's analysis of the density", "program": "our DFT code", "known_error": "In our tests on over 100 crystals, our DFT code's and VASP's mean charges of an element differed by 0.01 e in the median, and by about 0.3 e at most, in perchlorates, where our DFT code's match a calculation with all the electrons."}, "notes": ["Sites are numbered by element in the order of the structure's list, and are given only where an element's atoms differ by 0.05 e or more.", "A Bader charge is not an oxidation state: in a salt it's usually smaller, and in an alloy it also counts how the atoms share the space.", "Our own script averages the atoms' charges, and gives any maximum of the density on a bond between two like atoms of a non-metal or metalloid to those atoms.", "The remaining notes are on the crystal's structure and ground state.", "In our tests on oxides, the gap in r²SCAN with a U missed measured ones by 0.5 eV on average, and was about as often too wide as too narrow.", "r²SCAN+U can choose the wrong magnetic order, or give one to a crystal that really has none."], "caution": "The crystal's structure or ground state is in some doubt; see the notes after the results.", "values": {"mean_charges_e": {"Fe": 1.52, "B": 2.42, "O": -1.58}, "charges_of_unlike_sites_e": {"O1": -1.56, "O2": -1.56, "O3": -1.56, "O4": -1.56, "O5": -1.64}, "mean_basin_volumes_Å3": {"Fe": 9.9, "B": 1.5, "O": 13.7}}, "structure": {"cell": {"a": 3.265, "b": 6.134, "c": 9.395, "alpha": 104.11, "beta": 90.67, "gamma": 91.83}, "sites": [["Fe", "2i", 0.2373, 0.3636, 0.101], ["Fe", "2i", 0.2652, 0.7908, 0.6373], ["B", "2i", 0.3038, 0.3204, 0.6454], ["B", "2i", 0.3349, 0.8748, 0.1692], ["O", "2i", 0.2139, 0.0866, 0.1792], ["O", "2i", 0.2355, 0.2728, 0.4994], ["O", "2i", 0.2556, 0.5255, 0.7387], ["O", "2i", 0.262, 0.6904, 0.0571], ["O", "2i", 0.4408, 0.1419, 0.7032]], "relaxed_in": "r²SCAN+U (U = 2.5 eV on Fe)", "starting_structure": "a calculated one from the Materials Project"}, "ground_state": {"method": "r²SCAN+U", "program": "our DFT code", "energy_above_hull_meV_per_atom": 8, "magnetic_order": "antiferromagnetic"}, "notes_on_the_results": {"notes": ["The remaining notes are on the crystal's structure and ground state.", "The lowest calculated mixture of competing phases rests on the fitted energy of Fe, with which that metal's compounds are usually off by 0.1 eV for each of its atoms, and seldom by over 0.3. Alloys and other metal-rich compounds of Fe are left out in r²SCAN+U, and one of them might lower the mixture."]}, "run_times": {"this_property": ["Our DFT code, r²SCAN+U single point with Bader charges (36 atoms, 120 k-points, spin-polarised): 75 s on 16 vCPUs (AMD EPYC)."]}}